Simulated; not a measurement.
{"formula": "Sr2Re6S11", "space_group": "R-3c", "property": "lattice thermal conductivity", "of": {"temperature_K": 600}, "method": {"name": "the phonons' Boltzmann equation with three-phonon, four-phonon and isotope scattering, and wave-like tunnelling between branches, on forces from r²SCAN", "program": "The DFT code, phono3py 4.13 and FourPhonon 1.3, with our own scripts for the force constants", "known_error": "In our test of r²SCAN near 300 K on 44 crystals that are bonded in three dimensions, it lay typically 13% above single crystals' measured values and 50% above polycrystals', and one in ten was off by a factor of 2."}, "notes": ["The crystal is taken as perfectly ordered, and any mixing of its elements on one kind of site, as in a solid solution, would usually lower the conductivity, and greatly if their masses differ widely.", "The conductivity is a mean over directions, for the perfect lattice as it is at 0 K, whether or not that survives to this temperature.", "The force constants were fitted to the forces in 38 randomly displaced supercells, with Born charges found by perturbation theory with r²SCAN.", "The strongest bonds set the cubic forces' share, which says little of a loosely held atom.", "The carriers' medians are weighted by the heat that each mode carries, and that of the free path needn't be the product of the other two. These medians follow whichever modes still carry the heat, so more scattering can raise them.", "Branches are counted from the lowest at each wavevector.", "The phonons' mesh has 225 wavevectors, and a listed mode's share of the heat is that of all its equivalent wavevectors together. The modes nearest Γ also stand for the longer waves that the mesh misses, so their shares, and those of the lowest frequencies, depend on the mesh. The four-phonon rates are sampled at random, so the lifetime and share of a mode that is scattered mostly that way can be far off.", "Tunnelling between branches is in the conductivity, and is left out of the shares of the heat and of the medians.", "An element's sites are numbered in the order in which the structure lists them.", "Wavevectors q are in the reciprocal axes of the conventional cell.", "The values leave out spin–orbit coupling.", "The remaining notes are on the crystal's structure and ground state.", "The gap in r²SCAN is typically 20 to 30% too narrow, by our tests.", "With spin–orbit coupling a gap in r²SCAN is usually too narrow, so it needn't be nearer the real one than the gap without."], "caution": "The crystal's structure or ground state is in some doubt; see the notes after the results.", "values": {"conductivity_W_per_m_K": 0.96, "conductivity_by_axis_W_per_m_K": {"a": 0.79, "b": 0.79, "c": 1.3}, "isotopically_pure_conductivity_W_per_m_K": 0.97, "conductivity_in_100_nm_grains_W_per_m_K": 0.77, "conductivity_by_axis_within_one_100_nm_grain_W_per_m_K": {"a": 0.64, "b": 0.64, "c": 1.0}, "frequency_below_which_heat_is_carried_in_100_nm_grains_cm-1": {"50%": 34, "90%": 153}, "percent_of_heat_by_the_lowest_three_branches_in_100_nm_grains": 73, "lattice_thermal_diffusivity_mm2_per_s": 0.48, "isochoric_heat_capacity_MJ_per_m3_K": 2.0, "heat_carriers": {"median_free_path_nm": 22, "median_speed_km_per_s": 1.9, "median_lifetime_ps": 10, "percent_of_heat_capacity_that_carries_half_the_heat": 0.47}, "frequency_below_which_heat_is_carried_cm-1": {"50%": 32, "90%": 84}, "percent_of_heat_by_frequency_cm-1": {"0 to 20": 26, "20 to 40": 45, "40 to 60": 15, "60 to 80": 4, "80 to 100": 3, "100 to 120": 0, "120 to 140": 0, "140 to 160": 1, "160 to 180": 2, "180 to 200": 2, "over 200": 4}, "percent_of_heat_by_branch": {"1": 29, "2": 25, "3": 24, "4": 3, "5": 3, "6": 1, "7 to 114": 16}, "modes_that_carry_the_most_heat": [{"branch": 3, "at": "q = (0, 0, 1/3)", "equivalent_wavevectors": 2, "frequency_cm-1": 16, "speed_km_per_s": 4.5, "lifetime_ps": 72, "percent_of_heat": 6.5}, {"branch": 1, "at": "q = (1/5, 0, 1/3)", "equivalent_wavevectors": 6, "frequency_cm-1": 19, "speed_km_per_s": 2.1, "lifetime_ps": 30, "percent_of_heat": 4.4}, {"branch": 1, "at": "q = (1/5, 0, 0)", "equivalent_wavevectors": 6, "frequency_cm-1": 16, "speed_km_per_s": 1.9, "lifetime_ps": 30, "percent_of_heat": 4.4}, {"branch": 3, "at": "q = (0, 1/5, 1/3)", "equivalent_wavevectors": 6, "frequency_cm-1": 35, "speed_km_per_s": 3.4, "lifetime_ps": 11, "percent_of_heat": 4.3}, {"branch": 3, "at": "q = (1/5, 0, 0)", "equivalent_wavevectors": 6, "frequency_cm-1": 29, "speed_km_per_s": 3.2, "lifetime_ps": 8.5, "percent_of_heat": 3.5}, {"branch": 2, "at": "q = (1/5, 0, 1/3)", "equivalent_wavevectors": 6, "frequency_cm-1": 21, "speed_km_per_s": 2.3, "lifetime_ps": 18, "percent_of_heat": 3.4}, {"branch": 2, "at": "q = (1/5, 0, 0)", "equivalent_wavevectors": 6, "frequency_cm-1": 19, "speed_km_per_s": 2.4, "lifetime_ps": 13, "percent_of_heat": 2.8}, {"branch": 2, "at": "q = (1/5, 0, 2/3)", "equivalent_wavevectors": 6, "frequency_cm-1": 25, "speed_km_per_s": 2.1, "lifetime_ps": 17, "percent_of_heat": 1.9}], "heat_capacity_weighted_anharmonic_linewidth_percent_of_frequency": 2.5, "cubic_forces_at_classical_thermal_displacements_percent_of_harmonic": 17, "four_phonon_percent_of_heat_carrying_phonons_scattering": 22, "tunnelling_percent_of_conductivity": 17}, "structure": {"cell": {"a": 9.14, "c": 31.611}, "sites": [["Sr", "12c", 0, 0, 0.1896], ["Re", "36f", 0.0269, 0.176, 0.4659], ["S", "12c", 0, 0, 0.0925], ["S", "18e", 0.7435, 0, 0.25], ["S", "36f", 0.0062, 0.3896, 0.1969]], "relaxed_in": "r²SCAN", "starting_structure": "a calculated one from the Materials Project"}, "ground_state": {"method": "r²SCAN", "program": "dft", "energy_above_hull_meV_per_atom": 0, "magnetic_order": "none"}, "notes_on_the_results": {"notes": ["The conductivity would be 32% higher without four-phonon scattering, and unchanged in the relaxation-time approximation.", "Our own correction for the longest sound waves, which phono3py's mesh samples poorly, gives 8% of the conductivity.", "The grains' walls are taken to scatter every phonon. The conductivity in grains includes 0.16 W/(m K) of tunnelling, which was calculated again with the walls' scattering added to the modes' widths. The values by axis within one grain include tunnelling.", "Tunnelling isn't calculated again for the mean values without four-phonon scattering and with one isotope of each element, but is held at 0.16 W/(m K).", "By the fitted force constants, the lowest optical mode at Γ is 49 cm⁻¹, with 45% of its kinetic energy on Sr, 27% on Re and 27% on S (12% on S3 and 10% on S2); and the lowest mode of the waves that double the cell, at q = (0, 1/2, 1), is 35 cm⁻¹, moving the atoms mostly perpendicular to c, with 74% of its kinetic energy on Re and 21% on S (13% on S3). Under 40 cm⁻¹ the fit can be off by tens of cm⁻¹, and can hide a weak instability. A mode can be low because its atoms are heavy, so these shares needn't show which atom is held most loosely.", "A separate calculation of its harmonic spectrum, by frozen waves, found no imaginary mode at its own wavevectors.", "The remaining notes are on the crystal's structure and ground state.", "The ground state's band edges weren't searched for again with spin–orbit coupling, so its gap with that may be too wide."]}, "run_times": {"this_property": ["Drawing of randomly displaced supercells: 2 s on 4 vCPUs (AMD EPYC).", "r²SCAN single point, 42 runs: from 25 s (152 atoms, 2 k-points) to 5.6 min (190 atoms, 2×2×2 k-mesh) on 16 vCPUs, summing to 57 min.", "r²SCAN DFPT permittivity and Born charges with their ground state (38 atoms, 25 k-points, further k-points of its own for the field's response): 2.3 min on 16 vCPUs (Intel Xeon).", "phono3py and FourPhonon, phonon Boltzmann transport with three-phonon scattering and randomly sampled four-phonon processes, after a fit of force constants to given forces (38 atoms, 225 three-phonon q-points): 5.6 min on 16 vCPUs (Intel Xeon).", "Together these used 17 vCPU-hours."]}}